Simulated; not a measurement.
{"material": "Ca(001) on C(0001) (graphite structure)", "family": "metal films on covalent crystals", "design": {"metal": "Ca(001)", "substrate": "graphite(0001)"}, "interface": "Ca(001) on C(0001) (graphite structure)", "metal_structure": "fcc", "model": "A clean film on a clean face, at 0 K. It is strained to a common cell with at least six of its atoms to a layer, and never to a smaller one or a multiple of that, even where the two lattices match, so it usually meets the face at many different sites. The work of adhesion is the work to part them, or twice the metal's surface energy if that is less. The contact angle follows from it by the Young–Dupré equation.", "method": "r²SCAN+rVV10 with PAW at 450 eV, in the DFT code. The learned potential PET-MAD searched for the face's reconstruction and the film's placing, and DFT relaxed the lowest that it found, with the ceramic's lower half held and the film's outer layers rigid. There is no dipole correction. The ceramic's surface energy is for a slab 50 Å thick, with four times the layers of the one under the film and all its atoms free, by r²SCAN+rVV10, with its own PAW datasets and a smooth cutoff centred on 450 eV, with a dipole correction and 0.05 eV of smearing. A slab half as thick gives the same within 1%. Each material's crystal, the ceramic's surface energy, the metal's and an insulator's band edges were calculated once beforehand, and aren't among this design's timed runs. The crystals and edges are from the DFT code, and a surface energy whose method isn't given above is from the DFT code.", "check_against_measurements": {"summary": "This method failed its check. The work of adhesion was compared with published wetting, mostly read at second hand. Nearly all is of liquid drops, whose works were divided by 0.78, the median ratio of the liquids' measured tensions to the calculated surface energies. On 27 pairs, changes were 0.65 J/m² off, where 0.45 was allowed and predicting none gives 0.61, and the values were 0.7 J/m² too high on average, perhaps because the measured faces were oxidised. Changes of metal on one crystal were 0.44 off, against 0.70, and changes of crystal 0.92, against 0.36. The angle was not scored, and the height and the barrier are unchecked. Only six of the listed crystals were compared, and no film of Sb, Bi or a compound.", "properties": {}}, "caution": "Some of these results are doubtful; see the notes after them.", "work_of_adhesion_J_per_m2": 0.83, "work_to_part_J_per_m2": 0.83, "work_to_part_before_sides_relax_J_per_m2": 0.89, "work_to_part_by_PET_MAD_J_per_m2": 0.6, "given_back_as_sides_relax_J_per_m2": {"film": 0.03, "ceramic": 0.03}, "contact_angle_degrees": 59, "metal_surface_energy_J_per_m2": 0.55, "ceramic_surface_energy_mean_of_both_faces_J_per_m2": 0.22, "first_layer_above_highest_ceramic_atom_angstrom": 2.31, "first_layer_to_nearest_ceramic_atom": {"Ca–C": {"least_angstrom": 2.62, "mean_angstrom": 2.63, "film_atoms": 6, "film_atoms_near_the_least": 6, "near_means_within_angstrom": 0.35}}, "in_the_top_angstrom_of_a_cell_of_the_bare_face": "2 C", "area_angstrom2": 88.7, "film_principal_strains": [0.0107, -0.0493], "angle_as_laid_between_film_shortest_in_plane_bond_and_face_shortest_repeat_degrees": 10.9, "k_mesh": [3, 3, 1], "structure_relaxed_by_PET_MAD": {"cell_angstrom": [[-2.455, 8.505, 0.0], [-8.593, -6.379, 0.0], [0.0, 0.0, 33.088]], "elements": ["C", "C", "C", "C", "C", "C", "C", "C", "C", "C", "C", "C", "C", "C", "C", "C", "C", "C", "C", "C", "C", "C", "C", "C", "C", "C", "C", "C", "C", "C", "C", "C", "C", "C", "C", "C", "C", "C", "C", "C", "C", "C", "C", "C", "C", "C", "C", "C", "C", "C", "C", "C", "C", "C", "C", "C", "C", "C", "C", "C", "C", "C", "C", "C", "C", "C", "C", "C", "C", "C", "C", "C", "C", "C", "C", "C", "C", "C", "C", "C", "C", "C", "C", "C", "C", "C", "C", "C", "C", "C", "C", "C", "C", "C", "C", "C", "C", "C", "C", "C", "C", "C", "C", "C", "C", "C", "C", "C", "C", "C", "C", "C", "C", "C", "C", "C", "C", "C", "C", "C", "C", "C", "C", "C", "C", "C", "C", "C", "C", "C", "C", "C", "C", "C", "C", "C", "Ca", "Ca", "Ca", "Ca", "Ca", "Ca", "Ca", "Ca", "Ca", "Ca", "Ca", "Ca", "Ca", "Ca", "Ca", "Ca", "Ca", "Ca", "Ca", "Ca", "Ca", "Ca", "Ca", "Ca"], "positions_angstrom": [[-7.402, -4.269, 5.5], [-8.63, -2.143, 5.5], [-9.857, -0.017, 5.5], [-6.174, -2.143, 5.5], [-7.402, -0.017, 5.5], [-8.63, 2.109, 5.5], [-3.719, -2.143, 5.5], [-4.947, -0.017, 5.5], [-6.174, 2.109, 5.5], [-7.402, 4.235, 5.5], [-2.492, -0.017, 5.5], [-3.719, 2.109, 5.5], [-4.947, 4.235, 5.5], [-0.037, -0.017, 5.5], [-1.264, 2.109, 5.5], [-2.492, 4.235, 5.5], [-3.719, 6.362, 5.5], [-6.174, -3.561, 5.5], [-7.402, -1.434, 5.5], [-8.63, 0.692, 5.5], [-4.947, -1.434, 5.5], [-6.174, 0.692, 5.5], [-7.402, 2.818, 5.5], [-2.492, -1.434, 5.5], [-3.719, 0.692, 5.5], [-4.947, 2.818, 5.5], [-6.174, 4.944, 5.5], [-1.264, 0.692, 5.5], [-2.492, 2.818, 5.5], [-3.719, 4.944, 5.5], [-9.857, 2.818, 5.5], [-8.63, -3.561, 5.5], [-9.857, -1.434, 5.5], [-2.492, 7.07, 5.5], [-7.365, -4.252, 9.065], [-8.593, -2.126, 9.065], [-9.82, -0.0, 9.065], [-6.138, -2.126, 9.065], [-7.365, -0.0, 9.065], [-8.593, 2.126, 9.065], [-3.683, -2.126, 9.065], [-4.91, -0.0, 9.065], [-6.138, 2.126, 9.065], [-7.365, 4.252, 9.065], [-2.455, -0.0, 9.065], [-3.683, 2.126, 9.065], [-4.91, 4.252, 9.065], [0.0, 0.0, 9.065], [-1.228, 2.126, 9.065], [-2.455, 4.252, 9.065], [-3.683, 6.378, 9.065], [-7.365, -2.835, 9.065], [-8.593, -0.709, 9.065], [-9.82, 1.418, 9.065], [-6.138, -0.709, 9.065], [-7.365, 1.418, 9.065], [-8.593, 3.544, 9.065], [-3.683, -0.709, 9.065], [-4.91, 1.418, 9.065], [-6.138, 3.544, 9.065], [-4.91, -2.835, 9.065], [-2.455, 1.418, 9.065], [-3.683, 3.544, 9.065], [-4.91, 5.67, 9.065], [-8.593, -4.961, 9.065], [-1.228, 3.544, 9.065], [-2.455, 5.67, 9.065], [-1.228, -0.709, 9.065], [-7.331, -4.224, 13.08], [-8.559, -2.098, 13.091], [-9.786, 0.028, 13.093], [-6.104, -2.098, 13.084], [-7.331, 0.028, 13.086], [-8.559, 2.154, 13.082], [-3.648, -2.098, 13.092], [-4.876, 0.028, 13.093], [-6.103, 2.154, 13.093], [-7.331, 4.28, 13.084], [-2.421, 0.028, 13.096], [-3.648, 2.154, 13.104], [-4.876, 4.28, 13.101], [0.034, 0.028, 13.087], [-1.194, 2.154, 13.097], [-2.421, 4.28, 13.105], [-3.649, 6.406, 13.099], [-6.104, -3.516, 13.078], [-7.331, -1.39, 13.086], [-8.559, 0.736, 13.086], [-4.876, -1.39, 13.089], [-6.104, 0.737, 13.089], [-7.331, 2.863, 13.084], [-2.421, -1.39, 13.096], [-3.648, 0.737, 13.098], [-4.876, 2.863, 13.101], [-6.103, 4.989, 13.092], [-1.194, 0.737, 13.093], [-2.421, 2.863, 13.104], [-3.648, 4.989, 13.104], [-9.786, 2.863, 13.08], [-8.559, -3.516, 13.088], [-9.786, -1.39, 13.1], [-2.421, 7.115, 13.094], [-7.248, -4.113, 16.508], [-8.477, -1.981, 16.611], [-9.708, 0.145, 16.641], [-6.028, -1.986, 16.571], [-7.257, 0.135, 16.507], [-8.48, 2.27, 16.547], [-3.575, -1.994, 16.63], [-4.8, 0.134, 16.645], [-6.033, 2.26, 16.655], [-7.257, 4.387, 16.525], [-2.344, 0.14, 16.632], [-3.571, 2.26, 16.789], [-4.805, 4.392, 16.734], [-10.935, 2.27, 16.555], [-1.107, 2.267, 16.72], [-2.342, 4.393, 16.697], [-3.57, 6.523, 16.711], [-7.249, -2.69, 16.505], [-8.478, -0.564, 16.629], [-9.708, 1.562, 16.544], [-6.031, -0.572, 16.595], [-7.256, 1.562, 16.5], [-8.481, 3.683, 16.545], [-3.572, -0.573, 16.607], [-4.802, 1.55, 16.739], [-6.032, 3.68, 16.64], [-4.803, -2.694, 16.542], [-2.342, 1.553, 16.728], [-3.572, 3.681, 16.722], [-4.806, 5.808, 16.716], [-8.476, -4.814, 16.604], [-1.109, 3.684, 16.718], [-2.342, 5.815, 16.718], [-1.112, -0.569, 16.63], [-7.038, 0.892, 18.99], [-10.444, 5.208, 18.939], [-10.84, 1.273, 18.966], [-11.508, -2.362, 19.202], [-14.454, 2.5, 19.029], [-6.434, 5.03, 18.953], [-5.03, 2.465, 21.968], [-8.081, 7.058, 21.875], [-8.685, 3.154, 21.845], [-9.272, -0.754, 21.924], [-12.363, 3.85, 21.978], [-12.984, -0.008, 21.969], [-7.15, 0.862, 24.814], [-10.218, 5.468, 24.814], [-10.832, 1.57, 24.814], [-11.446, -2.328, 24.814], [-14.515, 2.279, 24.814], [-6.536, 4.76, 24.814], [-5.001, 2.456, 27.588], [-8.07, 7.063, 27.588], [-8.684, 3.165, 27.588], [-9.298, -0.733, 27.588], [-12.367, 3.874, 27.588], [-12.98, -0.024, 27.588]]}, "structure_relaxed_by_DFT": {"cell_angstrom": [[-2.455, 8.505, 0.0], [-8.593, -6.379, 0.0], [0.0, 0.0, 33.088]], "elements": ["C", "C", "C", "C", "C", "C", "C", "C", "C", "C", "C", "C", "C", "C", "C", "C", "C", "C", "C", "C", "C", "C", "C", "C", "C", "C", "C", "C", "C", "C", "C", "C", "C", "C", "C", "C", "C", "C", "C", "C", "C", "C", "C", "C", "C", "C", "C", "C", "C", "C", "C", "C", "C", "C", "C", "C", "C", "C", "C", "C", "C", "C", "C", "C", "C", "C", "C", "C", "C", "C", "C", "C", "C", "C", "C", "C", "C", "C", "C", "C", "C", "C", "C", "C", "C", "C", "C", "C", "C", "C", "C", "C", "C", "C", "C", "C", "C", "C", "C", "C", "C", "C", "C", "C", "C", "C", "C", "C", "C", "C", "C", "C", "C", "C", "C", "C", "C", "C", "C", "C", "C", "C", "C", "C", "C", "C", "C", "C", "C", "C", "C", "C", "C", "C", "C", "C", "Ca", "Ca", "Ca", "Ca", "Ca", "Ca", "Ca", "Ca", "Ca", "Ca", "Ca", "Ca", "Ca", "Ca", "Ca", "Ca", "Ca", "Ca", "Ca", "Ca", "Ca", "Ca", "Ca", "Ca"], "positions_angstrom": [[-7.402, -4.269, 5.5], [-8.63, -2.143, 5.5], [-9.857, -0.017, 5.5], [-6.174, -2.143, 5.5], [-7.402, -0.017, 5.5], [-8.63, 2.109, 5.5], [-3.719, -2.143, 5.5], [-4.947, -0.017, 5.5], [-6.174, 2.109, 5.5], [-7.402, 4.235, 5.5], [-2.492, -0.017, 5.5], [-3.719, 2.109, 5.5], [-4.947, 4.235, 5.5], [-0.037, -0.017, 5.5], [-1.264, 2.109, 5.5], [-2.492, 4.235, 5.5], [-3.719, 6.362, 5.5], [-6.174, -3.561, 5.5], [-7.402, -1.434, 5.5], [-8.63, 0.692, 5.5], [-4.947, -1.434, 5.5], [-6.174, 0.692, 5.5], [-7.402, 2.818, 5.5], [-2.492, -1.434, 5.5], [-3.719, 0.692, 5.5], [-4.947, 2.818, 5.5], [-6.174, 4.944, 5.5], [-1.264, 0.692, 5.5], [-2.492, 2.818, 5.5], [-3.719, 4.944, 5.5], [-9.857, 2.818, 5.5], [-8.63, -3.561, 5.5], [-9.857, -1.434, 5.5], [-2.492, 7.07, 5.5], [-7.365, -4.252, 9.065], [-8.593, -2.126, 9.065], [-9.82, 0.0, 9.065], [-6.138, -2.126, 9.065], [-7.365, 0.0, 9.065], [-8.593, 2.126, 9.065], [-3.683, -2.126, 9.065], [-4.91, 0.0, 9.065], [-6.138, 2.126, 9.065], [-7.365, 4.252, 9.065], [-2.455, 0.0, 9.065], [-3.683, 2.126, 9.065], [-4.91, 4.252, 9.065], [0.0, 0.0, 9.065], [-1.228, 2.126, 9.065], [-2.455, 4.252, 9.065], [-3.683, 6.378, 9.065], [-7.365, -2.835, 9.065], [-8.593, -0.709, 9.065], [-9.82, 1.418, 9.065], [-6.138, -0.709, 9.065], [-7.365, 1.418, 9.065], [-8.593, 3.544, 9.065], [-3.683, -0.709, 9.065], [-4.91, 1.418, 9.065], [-6.138, 3.544, 9.065], [-4.91, -2.835, 9.065], [-2.455, 1.418, 9.065], [-3.683, 3.544, 9.065], [-4.91, 5.67, 9.065], [-8.593, -4.961, 9.065], [-1.228, 3.544, 9.065], [-2.455, 5.67, 9.065], [-1.228, -0.709, 9.065], [-7.395, -4.246, 12.398], [-8.622, -2.12, 12.407], [-9.85, 0.006, 12.412], [-6.167, -2.12, 12.403], [-7.395, 0.006, 12.4], [-8.622, 2.132, 12.397], [-3.712, -2.12, 12.424], [-4.94, 0.006, 12.421], [-6.167, 2.132, 12.414], [-7.395, 4.258, 12.403], [-2.485, 0.006, 12.434], [-3.712, 2.132, 12.437], [-4.94, 4.258, 12.432], [-0.029, 0.006, 12.414], [-1.257, 2.132, 12.425], [-2.484, 4.258, 12.432], [-3.712, 6.384, 12.432], [-6.167, -3.538, 12.398], [-7.395, -1.412, 12.401], [-8.622, 0.714, 12.401], [-4.939, -1.412, 12.416], [-6.167, 0.715, 12.41], [-7.394, 2.841, 12.402], [-2.484, -1.412, 12.434], [-3.712, 0.714, 12.434], [-4.94, 2.841, 12.431], [-6.167, 4.967, 12.42], [-1.257, 0.714, 12.428], [-2.484, 2.841, 12.437], [-3.712, 4.967, 12.437], [-9.85, 2.841, 12.401], [-8.622, -3.538, 12.41], [-9.85, -1.412, 12.419], [-2.484, 7.093, 12.421], [-7.32, -4.161, 15.67], [-8.548, -2.032, 15.742], [-9.775, 0.094, 15.745], [-6.096, -2.038, 15.725], [-7.324, 0.087, 15.677], [-8.55, 2.218, 15.696], [-3.641, -2.038, 15.803], [-4.872, 0.089, 15.822], [-6.1, 2.213, 15.782], [-7.324, 4.34, 15.69], [-2.414, 0.093, 15.814], [-3.639, 2.216, 15.903], [-4.87, 4.344, 15.855], [-11.003, 2.22, 15.74], [-1.179, 2.219, 15.83], [-2.412, 4.344, 15.826], [-3.638, 6.472, 15.837], [-7.322, -2.738, 15.666], [-8.551, -0.613, 15.737], [-9.777, 1.513, 15.691], [-6.1, -0.618, 15.75], [-7.325, 1.512, 15.68], [-8.552, 3.637, 15.69], [-3.642, -0.618, 15.809], [-4.874, 1.507, 15.868], [-6.101, 3.632, 15.785], [-4.872, -2.744, 15.723], [-2.412, 1.509, 15.865], [-3.639, 3.635, 15.847], [-4.871, 5.76, 15.843], [-8.548, -4.864, 15.749], [-1.182, 3.637, 15.821], [-2.412, 5.766, 15.822], [-1.184, -0.616, 15.811], [-6.863, 0.773, 18.158], [-10.465, 5.198, 18.125], [-10.733, 1.148, 18.155], [-11.595, -2.493, 18.371], [-14.324, 2.36, 18.288], [-6.538, 4.923, 18.155], [-5.009, 2.369, 21.143], [-8.055, 6.964, 21.065], [-8.666, 3.048, 21.01], [-9.251, -0.865, 21.077], [-12.326, 3.757, 21.144], [-12.957, -0.104, 21.123], [-7.13, 0.762, 23.976], [-10.198, 5.369, 23.976], [-10.812, 1.471, 23.976], [-11.426, -2.427, 23.976], [-14.495, 2.18, 23.976], [-6.516, 4.66, 23.976], [-4.981, 2.357, 26.75], [-8.05, 6.964, 26.75], [-8.664, 3.066, 26.75], [-9.278, -0.832, 26.75], [-12.347, 3.774, 26.75], [-12.96, -0.124, 26.75]]}, "notes_on_the_results": {"warnings": ["The ceramic itself would cleave for less than the work of adhesion, at 0.43 J/m².", "The film lies on a thinner slab than the surface energy is for, and wasn't tried on a thicker one.", "PET-MAD has no long-range dispersion, and widens the gaps between this crystal's layers. The lowest is held 6% too wide. DFT may have stopped before the upper ones closed, so a rise of the whole top layer isn't the film's doing, and the work to part may be a little low."]}, "run_times": ["search of a film's placings with PET-MAD (160 atoms): 167 s on 16 vCPUs (AMD EPYC).", "r²SCAN+rVV10 relaxation of a slab, 5 runs (24 to 160 atoms): 35 to 1,006 s each on 16 vCPUs (AMD EPYC, Intel Xeon)."]}